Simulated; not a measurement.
{"film": "TaN", "face": "ε-TaN(10-11)", "precursor": "TaCp(CO)4", "co_reactants": ["NH3", "H2"], "abbreviations": {"CpH": "cyclopentadiene, C5H6", "Cp": "cyclopentadienyl, C5H5"}, "about": "A calculated cycle of thermal atomic layer deposition (ALD), in growth on one face of the film itself, so it says nothing of nucleation on another material. Its values are calculated, and use a measurement only where they say so. The precursor and the process may never have been tried, and volatility wasn't calculated. * marks an adsorbed species, (g) a gas and (s) a solid. Formulas show which atoms are joined, and no multiple bonds.", "caveat": "In rev-vdW-DF2's tests of this slab with Cl, CO and an adatom, a finer k-mesh than the energies' moved an energy of adsorption by up to 0.02 eV (0.7%), a wider cell (where the site was the same) by 0.006 eV (0.3%), and more held layers by 0.03 eV (1.1%), where the percentages are of those energies' mean size. Vibrations are taken on a rigid slab, so by the reduced mass the stretch of a bond to one of its N, other than H's, can be a quarter or more too low. The film is taken to be this form of the crystal, though it may grow in another, or be amorphous.", "series": ["Thermal ALD on ε-TaN(10-11) with NH3 and then H2, in which the metal's precursor changes", "Thermal ALD on ε-TaN(10-11) from TaCp(CO)4, in which the co-reactant changes", "Thermal ALD from TaCp(CO)4 and NH3 and then H2, in which the film or its face changes"], "conditions": "TaCp(CO)4 at 10 Pa for 2 s, then NH3 at 100 Pa for 10 s, then H2 at 100 Pa for 10 s, each followed by 5 s in vacuum.", "method": {"slab": "The slab was cut from the crystal at rev-vdW-DF2's lattice (a = 5.210, c = 2.913 Å), and is 9.2 Å thick, with its lowest 58% of atoms held and N outermost. In rev-vdW-DF2 it had the lowest surface energy of 12 endings with the film's own formula, of 4 low-index faces that aren't polar, each in its smallest cell.", "dft": "Plane-wave PAW DFT in our DFT code. Each adsorbed fragment and each step was calculated alone on a slab about 11 to 14 Å wide. Learned potentials proposed poses and paths, and rev-vdW-DF2 gave the structures and the adsorbates' harmonic vibrations. r²SCAN+rVV10, optB88-vdW and RPBE are single points on those. optB88-vdW is close kin to rev-vdW-DF2, so their agreement shows little. RPBE has no dispersion, and can leave a molecule unbound on those structures, which acts as a false barrier to its landing, so its kinetics means little for bulky precursors.", "network": "The steps were listed by rule: the loss of each ligand, the scissions of small fragments, chosen transfers of H and of ligands, and the ways to volatile products. A step outside that list may be faster. A metal complex or silane that any of our cycles doses is taken only in the pose in which it lands, even where a step makes it on the face. Some have a form that is lower by 0.2 to about 2 eV, so such a step can be far too slow. A larger ligand breaks down only by the one or two routes that a rough search with the learned potential PET-MAD found easiest, and takes H in one order. That choice matters: for one Ru precursor, adding other cycles' carbon fragments cut the growth 7 to 600 times, and the precursor's own deposition thousands of times. On a nitride the metal can also take one NH3, or a fragment of it, which may have fewer H as ligands leave. It keeps that while its other ligands leave in one assumed order. The metal and its N then join a nitride as at a kink, bare or with one adsorbed O, or in the further run with one halogen, and nitrides can grow in every run. No N bridges two adsorbed metal atoms, and the slab's own N can be bonded to, but leaves only by way of the solid. An amine or a hydrazine gives the metal N only by breaking on the face. For crowding, species with only N, H and the metal count as a co-reactant's, whichever reactant brought their N.", "rates": "Harmonic transition-state theory, on the adsorbates' own modes less a saddle's lowest, with those under 50 cm⁻¹ raised to that, and ideal gases with their full entropy. There's no tunnelling, and equivalent paths count once. Diffusion and a molecule's landing in its adsorbed state are assumed to have no barrier. An atom joins or leaves a solid, with no barrier, as a bare adatom. On a flat face a lone one usually lies well above the solid, so the last ligand may leave more easily at a real step or island. A metal atom can also do so with one of the face's O, as at a kink, and in a further run with one halogen. Either can give etching, which may or may not be real. Where DFT's layers of a compound film's own elements, or of Al or Zn, gather into islands, atoms also pass straight between those and the solids, which can speed etching as well as growth, though a step's values are a lone adatom's. Other atoms first have to leave theirs.", "simulation": "Our own mean-field rate equations, with 15 sites a nm² and nothing fitted to measurements, ran from the clean face for up to 100 cycles. Residues can go on building up for thousands, so even a growth that isn't marked as still changing may later fall, or stop. By-products never return, one with a metal, Si or B but no C or H leaves no faster than its vapour pressure in that functional allows (where it isn't also a reactant, and the calculated solids and 100 Pa of O2 can make it up; RPBE's is often many powers of ten above the others', and can give false etching), and the face keeps its structure. In a cycle, residues stay on top and block the face, and a solid that their chemical potentials favour is only noted. The precursor was also run by itself, on the steps that all its cycles on this face share, and once more with its metal's carbides, nitrides, oxides and phosphides free to grow and one atomic layer of the film within reach. Any carbon of its own can also become graphite, with no barrier, in a third such run, and in no other. In those three its own O, and its N except on a nitride, are crowded as its other fragments are. No other solid has a surface of its own, so the model can miss the growth of an oxide that ends a real window. The cycles ended sooner only where they repeated exactly, or were very slow to integrate. Any others are marked as still changing if their deposit varied by over 5% plus 0.005 atoms a nm² in the last 30, unless they swing. A swing's mean can depend on the time steps. The metal and each calculated compound of the film's two elements can grow, with no barrier to nucleation or to mixing, though a bare metal atom reaches a compound only through its pure solid, and one atomic layer of the earlier film can react in each cycle, or in the whole of a reactant's run by itself. Many windows rest on that depth. Bare foreign adatoms that are under 1e-20 a site name no solid, unless the face also holds islands of them, or bare carbon chains.", "crowding": "A fragment's binding weakens as in DFT's layers of it, or of one with the same two or more atoms other than H, and steeply beyond the densest, which a small cell can make too sharp for a large ligand. Any other, and NH3, is raised by the layer's spreading pressure times its van der Waals footprint, and if it's volatile by at most its binding. Any attraction in DFT's layers is left out, unless single atoms gather into islands. A gas with a calculated vapour pressure counts as volatile above 1e-4 Pa, a sharp switch that can itself start or stop the growth. Only this cycle's own layers lend their curves, so another cycle on this face may crowd the same fragment differently. A molecule that may lie on top of the layer takes almost no room, so one that evaporates slowly can pile up past a layer. A metal complex's saddle is raised as its reactants are, and any other by the mean of its two sides. There are no hydrogen bonds between unlike species, so NH3 and H2O are hindered too much. In 5678 of our rev-vdW-DF2 calculations of a fragment or a saddle in a layer of another, made after this rule was chosen, the mean rise was 0.52 eV, and 0.80 eV by this rule, whose mean error was 0.50 eV (77% of the rises' mean size). 40% of those layers were of O, CO, Cl or F, and 75% on pure metals. A full layer can jam, since a step's products need their whole size in it, which can give a false lack of growth. Growth can be very sensitive to those sizes: making one residue 7% smaller cut one cycle's a hundredfold, and giving fragments that differ only in H their own sizes, in place of one, moved some onsets by over 200 K, in several functionals alike. The model also assumes that H crowds only H, that bare metal atoms crowd only each other, that a co-reactant's own O, N, halogen, Si, B, Al or Zn species crowd only each other (but for O beside a halide or oxide precursor), and that all the rest crowd each other. In DFT's layers those groups do crowd each other. The assumption stands in for a real layer's defects and for reactions on top of it, so the groups' amounts can add up to more than a real face holds. One further run has a single group. Where a layer was calculated in two cells, and its lone fragment binds more strongly in the wider one than in the narrower, that gain is left out, as is any smaller repulsion."}, "checks_against_measurements": ["This model missed our pass mark against published processes (70% of each outcome right, and temperatures within 50 K, better than guessing their median and 75% in order). So did an earlier version, whose cases guided its changes. It ran at its own doses, on flat faces, and is fitted to no case, but wasn't built blind to any. Growth counted, self-limited or not, at any temperature that the paper tried, unless one foreign solid stayed favoured. The figures are rev-vdW-DF2's. Its new cases are too few for a pass. Of 6 processes that grew the metal, it grew it in 3, but all of those are just old cases with one more dose. In 6 that grew an oxide or a nitride, it grew no metal, but nothing else either. For 7 precursors, its temperatures of decomposition were a mean 219 K from the published ones (42% of the absolute temperature; +162 K with its sign), or 120 K (23%; +40 K) if their carbon can become graphite, against 85 K for guessing their median. Many of the published ones are only upper bounds, and one is disputed. On the old cases, which are no test of the changes, it grew the metal in 19 of the 24 that did (RPBE in 4, and rev-vdW-DF2 in 2 if every adsorbate crowds every other), and wrongly in 3 of the 11 that didn't. It was off by 78 K (16%; +58 K) in 18 lowest reported temperatures of growth, against 47 K for guessing, and by 267 K (50%; +255 K) in 8 of decomposition, or 126 K (24%; +37 K) with graphite, against 86 K. Temperatures outside 50 to 650 °C count as those ends, and without graphite 9 of the 15 precursors didn't decompose below 650 °C. Most of the processes that grew the metal burn the ligands of Ru, Rh or Ir, and none confirms the model's growth from a chloride, or of a silicide or an aluminide.", "The model also missed our pass mark on published processes for Co, Cu, Ni, Pt, W and four nitrides, with no silicide or aluminide among them. They were listed beforehand, but the model was then changed after runs on closely related cycles, and a few weren't calculated. In rev-vdW-DF2 it grew the metal in 13 of 15 that did (7 if every adsorbate crowds every other, and 4 in RPBE), though two of those were only a Cu precursor's own decomposition. The count stayed at 13 until more of nitrogen's steps were added, which made it 14, but that came after these results had been seen, so the gain is no test. It grew the metal in just 2 of 12 more that had been set aside as poorer tests. It grew a conducting nitride in 2 of 10 that did, and only from 450 °C. Of 28 that gave an oxide, another nitride or nothing, it wrongly grew the conductor in 11 (4 with that crowding), and nothing in 14. With O₂ or O₃ as the only co-reactant, all 12 processes of Co, Cu, Ni and W really gave oxides, but it gave the metal in 7. It was off by a mean 122 K (23% of the absolute temperature; +89 K with its sign) in 11 lowest reported temperatures of growth, most of all on the nitrides, against 79 K for guessing their median. In 11 temperatures of decomposition, many only bounds and none on Cu or Ni, it was off by 264 K (51%; +264 K), or 135 K (26%; +84 K) with graphite, against 66 K. Those figures count as 650 °C the 2 that didn't grow below that, and the 7 that didn't decompose (1 with graphite).", "Against the tabulated enthalpies of 26 whole reactions of 12 precursors (halides, carbonyls and RuO₄), for each molecule of precursor, the mean absolute error was 1.57 eV (47% of the mean size) in rev-vdW-DF2, 1.59 (47%) in r²SCAN+rVV10, 1.94 (57%) in optB88-vdW and 1.76 (52%) in RPBE. Every one was too far uphill in every method, so the methods' spread doesn't show this error. VASP repeated three of them in all but RPBE, and was a further 0.05 to 0.36 eV uphill (2% to 13% of the error). In rev-vdW-DF2, 93 differences between them of over 0.3 eV (5.1 on average) were 15% off, and 95% had the right sign. So rev-vdW-DF2 missed our pass mark (0.5 eV and 15%). For 3 that burn two precursors' ligands, the mean absolute error was 5.53 eV (8.9% of the mean size) in rev-vdW-DF2, 4.46 (7.1%) in r²SCAN+rVV10, 5.67 (9.1%) in optB88-vdW and 4.88 (7.8%) in RPBE. So rev-vdW-DF2 missed our pass mark (the same).", "Against 15 barriers of small molecules on Ru, Rh, Ir and NiAl, derived from measurements (three are those of functionals that match molecular beams, one of them RPBE), the mean absolute error was 0.41 eV (46% of the mean size) in rev-vdW-DF2, 0.50 (55%) in r²SCAN+rVV10, 0.35 (39%) in optB88-vdW and 0.16 (18%) in RPBE. On average rev-vdW-DF2 put the 7 from the gas 0.56 eV (77%) too low, the 5 splittings on the surface 0.29 eV (31%) too low and the 3 recombinations 0.28 eV (22%) too high. In rev-vdW-DF2, 29 differences between them of over 0.2 eV (0.87 on average) were 58% off, and 86% had the right sign. So rev-vdW-DF2 missed our pass mark (0.2 eV and 25%, with differences under 50% off and 85% right in sign). RPBE met it. Trends between faces are barely tested. No measured case had a halogen, a precursor or a large ligand, or was on Mo or a silicide.", "Against 9 binding energies of H, O and small molecules on Ru, Rh and Ir, derived from measurements, the mean absolute error was 0.33 eV (29% of the mean size) in rev-vdW-DF2, 0.49 (43%) in r²SCAN+rVV10, 0.33 (29%) in optB88-vdW and 0.29 (25%) in RPBE. In rev-vdW-DF2, all of them were too strong. RPBE's error is mostly that of NH₃ and two alkanes, which it binds too weakly or not at all. In rev-vdW-DF2, 7 differences between them of over 0.2 eV (0.61 on average) were 25% off, and 100% had the right sign. So rev-vdW-DF2 missed our pass mark (0.2 eV and 25%, with differences under 50% off and 85% right in sign). Trends between faces are barely tested. No measured case had a halogen, a precursor or a large ligand, or was on Mo or a compound."], "this_network": {"fragments": 96, "steps": {"with a saddle": 156, "with no saddle on their lowest proposed path": 4, "with an estimated top": 4, "dropped, since a fragment of theirs falls apart by itself": 2}, "layers": 19}, "how_steps_are_given": "Each functional's list is the reaction energy and the barrier (electronic, in eV), and log10 of the rate constant per second at 200, 300 and 400 °C. All are for the bare face, and count from reactants that lie apart, so crowding changes them. A rate is the constant times each reactant's coverage, and a landing's is for one site at its dose's pressure. The bonds and the prefactor are rev-vdW-DF2's, and the prefactor goes with the electronic barrier at 300 °C. The lists of fastest steps rank only scissions, chosen transfers and desorption, and not additions or most other reverse steps, which may be faster.", "cycle": {"simulation": "rev-vdW-DF2's at 500 °C", "outcome": "self-limited growth; a dose converts or removes nearly all of the main solid within reach, so the amounts may depend on that assumed depth", "its last cycle's balance for each Ta atom, to two figures, without traces but with side reactions, which an endless supply of gas can make huge": "TaCp(CO)4(g) + 710000 NH3(g) → 0.0075 Ta5N6(s) + 0.95 TaN(s) + 0.14 CpH(g) + 0.85 CH3CCH(g) + 0.86 C2H2(g) + 4 CO(g) + 1.1e+06 H2(g) + 360000 N2(g)", "route": "One closed route along that cycle's net flows, for one unit of TaN. Others run beside it, so its net reaction needn't be the balance. On balance this route takes up no H2.", "net": {"reaction": "TaCp(CO)4(g) + NH3(g) → TaN(s) + CH3CCH(g) + C2H2(g) + 4 CO(g) + H2(g)", "electronic energy, and free energy at 200, 300 and 400 °C with each gas at 1 bar, in eV": {"rev-vdW-DF2": [5.58, 1.48, 0.75, 0.03], "r²SCAN+rVV10": [5.83, 1.74, 1.01, 0.28], "optB88-vdW": [5.32, 1.23, 0.5], "RPBE": [5.21, 1.12, 0.39, -0.34]}}, "doses": [{"dose": "TaCp(CO)4", "sum": "TaCp(CO)4(g) → Ta(cyclo[CCHCHCHCH])* + 4 CO(g) + 1/2 H2(g)", "steps": [{"step": "TaCp(CO)4(g) → TaCp(CO)4*", "rev-vdW-DF2": [-3.77, 0.0, 3.6, 3.6, 3.6], "r²SCAN+rVV10": [-4.39, 0.0, 3.6, 3.6, 3.6], "optB88-vdW": [-3.9, 0.0, 3.6, 3.6, 3.6], "RPBE": [-1.18, 0.0, 3.6, 3.6, 3.6]}, {"step": "TaCp(CO)4* → TaCp(CO)3* + CO*", "rev-vdW-DF2": [-2.38, 0.51, 8.3, 9.3, 10.0], "r²SCAN+rVV10": [-2.57, 0.6, 7.4, 8.6, 9.4], "optB88-vdW": [-2.19, 0.46, 8.8, 9.8, 10.4], "RPBE": [-1.7, 0.33, 10.3, 11.0, 11.4], "bonds_at_the_saddle": "Ta–C 2.82 Å", "log10_prefactor": 13.8}, {"step": "TaCp(CO)3* → TaCp(CO)2* + CO*", "rev-vdW-DF2": [-0.35, 10.4, 10.9, 11.3], "r²SCAN+rVV10": [-0.3, 0.37, 8.9, 9.6, 10.2], "optB88-vdW": [-0.37, 0.24, 10.4, 10.9, 11.2], "RPBE": [-0.55, 0.11, 11.7, 11.9, 12.1], "bonds_at_the_saddle": "Ta–C 3.56 Å", "log10_prefactor": 12.9}, {"step": "TaCp(CO)2* → TaCp(CO)* + CO*", "rev-vdW-DF2": [-0.47, 0.04, 12.3, 12.4, 12.4], "r²SCAN+rVV10": [-0.52, 0.07, 12.0, 12.1, 12.2], "optB88-vdW": [-0.46, 0.04, 12.4, 12.4, 12.5], "RPBE": [-0.33, 0.0, 12.9, 12.9, 12.9], "bonds_at_the_saddle": "Ta–C 2.68 Å", "log10_prefactor": 12.8}, {"step": "TaCp(CO)* + N* → TaCpN(CO)*", "note": "Its lowest proposed path had no saddle. Any further barrier is the height of a pose on that path over the lowest one.", "rev-vdW-DF2": [0.34, 0.34, 9.3, 10.1, 10.6], "r²SCAN+rVV10": [0.33, 0.33, 9.5, 10.2, 10.7], "optB88-vdW": [0.36, 0.36, 9.1, 9.9, 10.5], "RPBE": [0.33, 0.33, 8.9, 9.5, 9.8], "log10_prefactor": 13.1}, {"step": "TaCpN(CO)* → TaCpN* + CO*", "rev-vdW-DF2": [0.02, 0.59, 6.9, 7.9, 8.7], "r²SCAN+rVV10": [0.11, 0.68, 5.9, 7.2, 8.0], "optB88-vdW": [0.07, 0.56, 7.2, 8.2, 8.9], "RPBE": [0.26, 0.6, 6.7, 7.8, 8.6], "bonds_at_the_saddle": "Ta–C 3.38 Å", "log10_prefactor": 13.1}, {"step": "TaCpN* → Ta(Cp)* + N*", "rev-vdW-DF2": [0.71, 1.06, 1.7, 3.6, 5.0], "r²SCAN+rVV10": [0.7, 1.09, 1.4, 3.4, 4.8], "optB88-vdW": [0.66, 1.0, 2.4, 4.2, 5.5], "RPBE": [0.54, 0.93, 3.1, 4.8, 6.0], "bonds_at_the_saddle": "Ta–N 3.50 Å", "log10_prefactor": 13.0}, {"step": "Ta(Cp)* → Ta(cyclo[CCHCHCHCH])* + H*", "rev-vdW-DF2": [-0.44, 0.62, 7.0, 8.0, 8.7], "r²SCAN+rVV10": [-0.5, 0.66, 6.6, 7.7, 8.4], "optB88-vdW": [-0.4, 0.68, 6.4, 7.5, 8.3], "RPBE": [-0.2, 0.75, 5.7, 6.9, 7.7], "bonds_at_the_saddle": "C–H 1.51 Å", "log10_prefactor": 13.5}, {"step": "CO* → CO(g)", "times": "4", "rev-vdW-DF2": [1.96, 1.96, -3.5, 0.1, 2.5], "r²SCAN+rVV10": [2.15, 2.15, -5.5, -1.6, 1.1], "optB88-vdW": [1.94, 1.94, -3.2, 0.3, 2.7], "RPBE": [1.22, 1.22, 4.4, 6.6, 8.1], "log10_prefactor": 17.3}, {"step": "2 H* → H2(g)", "times": "1/2", "note": "No minimum was found for H2*, whose pieces stand for it.", "rev-vdW-DF2": [1.92, 1.92, -4.5, -1.0, 1.4], "r²SCAN+rVV10": [2.09, 2.09, -6.3, -2.5, 0.2], "optB88-vdW": [1.9, 1.9, -4.3, -0.9, 1.6], "RPBE": [1.61, 1.61, -1.2, 1.7, 3.8], "log10_prefactor": 15.9}]}, {"dose": "NH3", "sum": "Ta(cyclo[CCHCHCHCH])* + NH3(g) + 1/5 N* → 1/5 Ta5N6(s) + CH3CCH(g) + C2H2(g) + 1/2 H2(g)", "steps": [{"step": "Ta(cyclo[CCHCHCHCH])* → Ta* + cyclo[CCHCHCHCH]*", "rev-vdW-DF2": [0.98, 2.51, -12.8, -8.2, -4.9], "r²SCAN+rVV10": [1.06, 2.64, -14.2, -9.4, -5.9], "optB88-vdW": [0.93, 2.4, -11.6, -7.2, -4.1], "RPBE": [1.26, 2.61, -13.9, -9.1, -5.7], "bonds_at_the_saddle": "Ta–C 3.62 Å", "log10_prefactor": 13.9}, {"step": "cyclo[CCHCHCHCH]* → cyclo[CCHCCHCH]* + H*", "rev-vdW-DF2": [0.22, 1.66, -2.9, -0.2, 1.7], "r²SCAN+rVV10": [1.83, -4.7, -1.6, 0.5], "optB88-vdW": [0.24, 1.8, -4.3, -1.4, 0.8], "RPBE": [0.44, 1.89, -5.4, -2.2, 0.0], "bonds_at_the_saddle": "C–H 1.76 Å", "log10_prefactor": 14.4}, {"step": "cyclo[CCHCCHCH]* → CHCCHCHC*", "rev-vdW-DF2": [-0.22, 1.17, 1.7, 3.8, 5.3], "r²SCAN+rVV10": [-0.28, 1.26, 0.8, 3.0, 4.6], "optB88-vdW": [-0.3, 1.1, 2.4, 4.4, 5.8], "RPBE": [-0.4, 1.12, 2.2, 4.2, 5.6], "bonds_at_the_saddle": "C–C 2.26 Å", "log10_prefactor": 14.1}, {"step": "CHCCHCHC* → CHCCH* + CHC*", "rev-vdW-DF2": [-0.33, 1.01, 3.8, 5.6, 6.8], "r²SCAN+rVV10": [-0.35, 1.05, 3.4, 5.3, 6.6], "optB88-vdW": [1.03, 3.6, 5.4, 6.7], "RPBE": [-0.15, 1.11, 2.8, 4.8, 6.2], "bonds_at_the_saddle": "C–C 1.98 Å", "log10_prefactor": 14.5}, {"step": "NH3(g) → NH3*", "rev-vdW-DF2": [-1.69, 0.0, 5.3, 5.2, 5.2], "r²SCAN+rVV10": [-1.84, 0.0, 5.3, 5.2, 5.2], "optB88-vdW": [-1.72, 0.0, 5.3, 5.2, 5.2], "RPBE": [-1.22, 0.0, 5.3, 5.2, 5.2]}, {"step": "NH3* → NH2* + H*", "rev-vdW-DF2": [-1.23, 0.82, 5.1, 6.3, 7.1], "r²SCAN+rVV10": [-1.3, 0.83, 4.9, 6.1, 7.0], "optB88-vdW": [-1.26, 0.85, 4.7, 6.0, 6.9], "RPBE": [-1.04, 0.94, 3.7, 5.2, 6.2], "bonds_at_the_saddle": "N–H 1.40 Å", "log10_prefactor": 13.4}, {"step": "NH2* → NH* + H*", "rev-vdW-DF2": [-0.64, 1.0, 4.3, 5.8, 6.9], "r²SCAN+rVV10": [-0.66, 1.03, 3.9, 5.5, 6.7], "optB88-vdW": [-0.66, 1.06, 3.6, 5.3, 6.5], "RPBE": [-0.55, 1.1, 3.2, 4.9, 6.2], "bonds_at_the_saddle": "N–H 1.44 Å", "log10_prefactor": 14.6}, {"step": "NH* → H* + N*", "rev-vdW-DF2": [-0.04, 1.58, -2.6, 0.1, 2.0], "r²SCAN+rVV10": [-0.03, 1.64, -3.1, -0.3, 1.6], "optB88-vdW": [-0.07, 1.62, -3.0, -0.2, 1.8], "RPBE": [-0.02, 1.62, -2.9, -0.2, 1.8], "bonds_at_the_saddle": "N–H 1.46 Å", "log10_prefactor": 14.1}, {"step": "CHCCH* + H* → CH2CCH*", "rev-vdW-DF2": [-0.19, 1.51, -1.5, 1.2, 3.2], "r²SCAN+rVV10": [-0.3, 1.49, -1.2, 1.5, 3.3], "optB88-vdW": [-0.27, 1.47, -1.0, 1.7, 3.5], "RPBE": [-0.26, 1.47, -1.0, 1.7, 3.5], "bonds_at_the_saddle": "C–H 1.61 Å", "log10_prefactor": 14.6}, {"step": "CH2CCH* + H* → CH3CCH*", "rev-vdW-DF2": [0.82, 1.3, -0.1, 2.3, 4.0], "r²SCAN+rVV10": [0.88, 1.35, -0.6, 1.9, 3.6], "optB88-vdW": [0.83, 1.32, -0.2, 2.2, 3.9], "RPBE": [0.74, 1.23, 0.7, 2.9, 4.5], "bonds_at_the_saddle": "C–H 1.61 Å", "log10_prefactor": 13.8}, {"step": "CH3CCH* → CH3CCH(g)", "rev-vdW-DF2": [3.53, 3.53, -19.3, -12.8, -8.3], "r²SCAN+rVV10": [3.88, 3.88, -23.0, -15.9, -10.9], "optB88-vdW": [3.49, 3.49, -18.9, -12.5, -8.0], "RPBE": [2.45, 2.45, -7.9, -3.4, -0.3], "log10_prefactor": 18.2}, {"step": "CHC* + H* → C2H2*", "rev-vdW-DF2": [-0.04, 1.26, 0.5, 2.8, 4.4], "r²SCAN+rVV10": [-0.06, 1.35, -0.5, 2.0, 3.7], "optB88-vdW": [-0.06, 1.23, 0.8, 3.0, 4.6], "RPBE": [-0.17, 1.25, 0.6, 2.9, 4.5], "bonds_at_the_saddle": "C–H 1.88 Å", "log10_prefactor": 13.8}, {"step": "C2H2* → C2H2(g)", "rev-vdW-DF2": [3.64, 3.64, -21.1, -14.5, -9.8], "r²SCAN+rVV10": [3.97, 3.97, -24.6, -17.4, -12.3], "optB88-vdW": [3.6, 3.6, -20.7, -14.1, -9.5], "RPBE": [2.92, 2.92, -13.5, -8.1, -4.4], "log10_prefactor": 17.5}, {"step": "2 H* → H2(g)", "times": "1/2", "values": "as above"}, {"step": "Ta* → Ta(s)", "reaction_energy_eV": {"rev-vdW-DF2": -1.59, "r²SCAN+rVV10": -1.78, "optB88-vdW": -1.56, "RPBE": -1.72}}, {"step": "3/5 Ta(s) + N* → 1/5 Ta3N5(s)", "times": "5/3", "reaction_energy_eV": {"rev-vdW-DF2": -0.31, "r²SCAN+rVV10": -0.41, "optB88-vdW": -0.35, "RPBE": -0.19}}, {"step": "5/7 Ta3N5(s) → 3/7 Ta5N6(s) + N*", "times": "7/15", "reaction_energy_eV": {"rev-vdW-DF2": -0.91, "r²SCAN+rVV10": -0.68, "optB88-vdW": -0.7, "RPBE": -0.57}}]}, {"dose": "H2", "sum": "1/5 Ta5N6(s) → TaN(s) + 1/5 N*", "steps": [{"step": "Ta5N6(s) → 5 TaN(s) + N*", "times": "1/5", "reaction_energy_eV": {"rev-vdW-DF2": -0.7, "r²SCAN+rVV10": -0.81, "optB88-vdW": -0.7, "RPBE": -0.83}}]}]}, "competing_reactions": {"fastest_steps_of_each_reactant_and_ligand": {"TaCp(CO)4*": [{"step": "TaCp(CO)4* → Ta(CO)4* + (Cp)*", "rev-vdW-DF2": [-2.02, 0.31, 9.7, 10.3, 10.8], "r²SCAN+rVV10": [-2.11, 0.34, 9.4, 10.1, 10.5], "optB88-vdW": [-1.85, 0.33, 9.6, 10.2, 10.7], "RPBE": [-1.65, 0.39, 8.9, 9.7, 10.2], "bonds_at_the_saddle": "Ta–C 2.78 Å", "log10_prefactor": 13.1}, {"step": "TaCp(CO)4* → TaCp(CO)3* + CO*", "values": "as above"}, {"step": "TaCp(CO)4* → Ta(cyclo[CCHCHCHCH])(CO)4* + H*", "rev-vdW-DF2": [-1.45, 0.65, 7.4, 8.5, 9.2], "r²SCAN+rVV10": [-1.47, 0.75, 6.3, 7.6, 8.5], "optB88-vdW": [-1.33, 0.71, 6.7, 7.9, 8.8], "RPBE": [-1.0, 0.52, 8.8, 9.6, 10.2], "bonds_at_the_saddle": "C–H 1.40 Å", "log10_prefactor": 14.2}, {"step": "TaCp(CO)4* → TaCp(CO)4(g)", "rev-vdW-DF2": [3.77, 3.77, -20.4, -13.4, -8.4], "r²SCAN+rVV10": [4.39, 4.39, -27.1, -18.9, -13.1], "optB88-vdW": [3.9, 3.9, -21.9, -14.6, -9.5], "RPBE": [1.18, 1.18, 7.1, 9.3, 10.9], "log10_prefactor": 19.7}], "NH3*": [{"step": "NH3* + N* → NH2* + NH*", "rev-vdW-DF2": [-1.19, 0.25, 10.9, 11.1, 11.2], "r²SCAN+rVV10": [-1.27, 0.26, 10.7, 11.0, 11.1], "optB88-vdW": [-1.19, 0.29, 10.4, 10.7, 10.9], "RPBE": [-1.02, 0.39, 9.4, 9.8, 10.2], "bonds_at_the_saddle": "N–H 1.34 Å, N–H 1.34 Å", "log10_prefactor": 13.2}, {"step": "NH3* + NH* → 2 NH2*", "rev-vdW-DF2": [-0.59, 0.72, 5.4, 6.5, 7.2], "r²SCAN+rVV10": [-0.64, 0.74, 5.2, 6.3, 7.1], "optB88-vdW": [-0.6, 0.77, 4.8, 6.0, 6.9], "RPBE": [-0.49, 0.88, 3.7, 5.1, 6.1], "bonds_at_the_saddle": "N–H 1.34 Å, H–N 1.35 Å", "log10_prefactor": 12.8}, {"step": "NH3* → NH2* + H*", "values": "as above"}, {"step": "NH3* → NH3(g)", "rev-vdW-DF2": [1.69, 1.69, -1.3, 1.6, 3.6], "r²SCAN+rVV10": [1.84, 1.84, -3.0, 0.2, 2.5], "optB88-vdW": [1.72, 1.72, -1.6, 1.3, 3.4], "RPBE": [1.22, 1.22, 3.7, 5.7, 7.1], "log10_prefactor": 16.4}], "(Cp)*": [{"step": "(Cp)* → cyclo[CCHCHCHCH]* + H*", "rev-vdW-DF2": [-0.78, 0.79, 6.0, 7.3, 8.2], "r²SCAN+rVV10": [-0.8, 0.83, 5.5, 6.9, 7.9], "optB88-vdW": [-0.82, 0.78, 6.1, 7.3, 8.2], "RPBE": [-0.88, 0.81, 5.7, 7.1, 8.0], "bonds_at_the_saddle": "C–H 1.72 Å", "log10_prefactor": 14.2}], "CO*": [{"step": "CO* → C* + O*", "rev-vdW-DF2": [-1.32, 0.71, 5.7, 7.0, 7.9], "r²SCAN+rVV10": [-1.44, 0.67, 6.1, 7.4, 8.2], "optB88-vdW": [-1.43, 0.67, 6.2, 7.4, 8.3], "RPBE": [-1.41, 0.77, 5.1, 6.5, 7.5], "bonds_at_the_saddle": "C–O 2.11 Å", "log10_prefactor": 13.3}, {"step": "CO* → CO(g)", "values": "as above"}]}, "the_precursor_alone": {"about": "One dose and purge of the precursor on the clean face at 400 °C, in rev-vdW-DF2's simulation.", "gases_given_off_less_taken_up_per_nm2": {"CO(g)": 14, "TaCp(CO)4(g)": -3.6, "H2(g)": 2.3, "CO2(g)": 0.051}, "left_on_each_nm2": {"Ta(cyclo[CCHCHCHCH])*": 3.2, "CHCC*": 0.63, "C2*": 0.19, "O*": 0.19, "H*": 0.054}, "one_of_its_routes": "TaCp(CO)4(g) → Ta(cyclo[CCHCHCHCH])* + 4 CO(g) + 1/2 H2(g)", "steps": [{"step": "TaCp(CO)4(g) → TaCp(CO)4*", "values": "as above"}, {"step": "TaCp(CO)4* → Ta(CO)4* + (Cp)*", "values": "as above"}, {"step": "Ta(CO)4* → Ta(CO)3* + CO*", "rev-vdW-DF2": [-0.62, 0.35, 8.8, 9.4, 9.8], "r²SCAN+rVV10": [-0.73, 0.4, 8.2, 8.9, 9.4], "optB88-vdW": [-0.55, 0.37, 8.6, 9.2, 9.7], "RPBE": [-0.18, 0.48, 7.4, 8.2, 8.8], "bonds_at_the_saddle": "Ta–C 2.67 Å", "log10_prefactor": 12.5}, {"step": "Ta(CO)3* → Ta(CO)2* + CO*", "rev-vdW-DF2": [-0.09, 0.35, 8.7, 9.4, 9.8], "r²SCAN+rVV10": [-0.18, 0.39, 8.3, 9.0, 9.5], "optB88-vdW": [-0.05, 0.36, 8.7, 9.3, 9.8], "RPBE": [0.33, 0.44, 7.7, 8.5, 9.1], "bonds_at_the_saddle": "Ta–C 2.97 Å", "log10_prefactor": 12.4}, {"step": "Ta(CO)2* + (Cp)* → TaCp(CO)2*", "rev-vdW-DF2": [0.0, 1.12, 1.8, 4.0, 5.5], "r²SCAN+rVV10": [0.16, 1.34, -0.5, 2.0, 3.8], "optB88-vdW": [-0.1, 0.97, 3.4, 5.3, 6.6], "RPBE": [-0.74, 0.58, 7.6, 8.7, 9.5], "bonds_at_the_saddle": "Ta–C 2.64 Å", "log10_prefactor": 13.8}, {"step": "TaCp(CO)2* → TaCp(CO)* + CO*", "values": "as above"}, {"step": "TaCp(CO)* → Ta(Cp)* + CO*", "rev-vdW-DF2": [1.08, 1.4, -1.1, 1.5, 3.3], "r²SCAN+rVV10": [1.14, 1.56, -2.8, 0.1, 2.1], "optB88-vdW": [1.09, 1.36, -0.6, 1.9, 3.6], "RPBE": [1.13, 1.26, 0.4, 2.7, 4.3], "bonds_at_the_saddle": "Ta–O 2.86 Å", "log10_prefactor": 13.8}, {"step": "Ta(Cp)* → Ta(cyclo[CCHCHCHCH])* + H*", "values": "as above"}, {"step": "CO* → CO(g)", "times": "4", "values": "as above"}, {"step": "2 H* → H2(g)", "times": "1/2", "values": "as above"}]}, "by_thermodynamics": {"about": "Each reactant's most favourable overall reaction by itself or with the film, whatever its rate, among the calculated solids and this network's gases, by rev-vdW-DF2's free energy at 300 °C.", "TaCp(CO)4": {"reaction": "18/5 TaN(s) + TaCp(CO)4(g) → 4/5 Ta2O5(s) + 3/5 Ta5N6(s) + 31/4 C(s) + 5/4 CH4(g)", "electronic energy, and free energy at 200, 300 and 400 °C with each gas at 1 bar, in eV": {"rev-vdW-DF2": [-11.16, -10.56, -10.43, -10.29], "r²SCAN+rVV10": [-12.06, -11.46, -11.33, -11.19], "optB88-vdW": [-11.65, -11.06, -10.92, -10.78], "RPBE": [-8.69, -8.1, -7.96, -7.82]}, "agreement": "The functionals agree on the sign at 300 °C, where they differ by up to 3.37 eV, or 33% of its mean size."}, "NH3": {"reaction": "5 TaN(s) + NH3(g) → Ta5N6(s) + 3/2 H2(g)", "electronic energy, and free energy at 200, 300 and 400 °C with each gas at 1 bar, in eV": {"rev-vdW-DF2": [-0.01, -0.57, -0.62, -0.67], "r²SCAN+rVV10": [0.12, -0.44, -0.49, -0.54], "optB88-vdW": [-0.15, -0.71, -0.76, -0.81], "RPBE": [0.42, -0.15, -0.19, -0.25]}, "agreement": "The functionals agree on the sign at 300 °C, where they differ by up to 0.57 eV, or 111% of its mean size."}, "H2": "none"}, "decomposition_in_the_gas": {"method": "Single points in Gaussian bases in our DFT code, on PBE0-D3(BJ) structures, for the single steps that a search with the learned potential OrbMol-v2 found likeliest. Saddles have transition-state theory's rates, and bonds that break without one a ceiling, from rejoining at every collision. The rates are for 10 Pa of the vapour in 100 Pa of N2, and are forward ones alone, so less is lost where the products rejoin. Surfaces, chains and routes of several steps aren't counted, and can be far faster. Against 5 measured rates of silanes' and aluminium alkyls' eliminations at high pressure, the rates were off by a mean factor of 18.1 in ωB97M-V, 19.8 in PBE0-D3(BJ) and 86.0 in r²SCAN-D4. As free-energy barriers, in ωB97M-V, 8 differences between them of over 0.2 eV (0.68 on average) were 29% off, and 100% had the right sign. So ωB97M-V missed our pass mark (tenfold, with differences under 50% off and 85% right in sign). No transition metal's rate was checked, nor the slowing at low pressure. These rates aren't in the simulation.", "TaCp(CO)4": {"fastest_at_400_°C": "TaCp(CO)4 → TaCp(CO)3 + CO", "doubts": ["Some of these results are doubtful; see the notes after them."], "log10 of a ceiling on the calculated channels' forward rate per second at 200, 300 and 400 °C": {"ωB97M-V": [-0.8, 2.6, 4.9], "PBE0-D3(BJ)": [-5.3, -1.1, 1.8], "r²SCAN-D4": [-6.6, -2.2, 0.9], "ωB97M(2)": [-4.7, -0.6, 2.2], "CCSD(T)": [-3.4, 0.5, 3.1]}, "notes_on_the_results": {"doubts": ["The fastest channel, TaCp(CO)4 → TaCp(CO)3 + CO, needs a change of spin, so its real rate may be lower by many powers of ten."]}}, "NH3": {"fastest_at_400_°C": "NH3 → NH2 + H", "log10 of a ceiling on the calculated channels' forward rate per second at 200, 300 and 400 °C": {"ωB97M-V": [-38.2, -29.6, -23.6], "PBE0-D3(BJ)": [-36.8, -28.6, -22.7], "r²SCAN-D4": [-36.3, -28.1, -22.3], "ωB97M(2)": [-38.4, -29.8, -23.8], "CCSD(T)": [-37.9, -29.4, -23.5]}}, "H2": {"fastest_at_400_°C": "H2 → 2 H", "log10 of a ceiling on the calculated channels' forward rate per second at 200, 300 and 400 °C": {"ωB97M-V": [-39.8, -31.6, -25.8], "PBE0-D3(BJ)": [-38.0, -30.1, -24.5], "r²SCAN-D4": [-39.4, -31.3, -25.6], "ωB97M(2)": [-39.8, -31.6, -25.8], "CCSD(T)": [-40.2, -31.9, -26.1]}}}}, "simulated_growth": {"about": "Simulated every 25 °C. Growth is the metal's atoms a nm² in the last cycle, and counts from 0.15. It's unlimited, as in chemical vapour deposition, if it's over 30 or if a dose of the precursor by itself still deposits over a quarter as much after 200 to 1,900 s of it, on the shared steps, which lack any traps or routes that this cycle's add. That deposit may then still be changing, by tenfold or more. What one reactant deposits otherwise is named at about that share, and etching is a net loss of the metal. Such rates assume an endless supply of gas. Self-limited growth needn't be saturated, since the cycle may clear the residues that stop a reactant by itself. A window is where growth is self-limited, the metal's share of the deposit is within 9 at.% of the film's, the precursor doesn't go on depositing with its residues, and no foreign solid is named. One is named only if it's favoured at the end of every dose (in unlimited growth, of the precursor's), among the elements and the incomplete set of compounds, nearly all binary, that were calculated. The face also has to hold over one atom a nm² of each of its foreign elements, even if only in whole ligands, so a solid may be favoured within a window too. Of several, the one that gains most for each of its atoms is named, though another may be more stable. Where the cycles swing, and no solid passes that test in all of them, one that passes it in over half of them is named. All four functionals put every checked deposition from a halide, a carbonyl or RuO4 too far uphill, by about half of its enthalpy's mean size, so a lack of growth, or etching, may be false even where they agree.", "doubt": "On a nitride the model has only some of the states through which a real cycle may run, and the metal has to lose its halogens and organic ligands before it joins the film. That can decide the outcome, so a lack of growth may be false. As the precursor lands, a ligand already lets go of much of its hold on the metal, so its binding includes that, and its first barriers aren't those of the whole molecule. Whether a search finds such a form is partly chance, and can make similar precursors' binding differ by over 2 eV. The precursor's carbon has no sink in the model's main runs, so any that stays shuts the face, and limits the growth by assumption. A lack of deposition by the precursor alone, or a window's upper end, is therefore no sign that it's stable. In the other limit, if its carbon can also become graphite with no barrier, which may be too easy, the precursor alone first goes on depositing at 600 °C in rev-vdW-DF2. Only bare C atoms and chains become graphite, so any other fragments can jam the face, and delay that by over 100 K. In rev-vdW-DF2 at 350 to 400 °C a dose converts or removes nearly all of the main solid in the one layer within reach, so with a deeper reach it might go on.", "rev-vdW-DF2": {"outcomes": {"50 to 100 °C": "no growth of TaN, with solid C favoured", "125 to 325 °C": "no growth of TaN", "350 to 425 °C": "no growth of TaN; a dose converts or removes nearly all of the main solid within reach, so the amounts may depend on that assumed depth", "450 °C": "no growth of TaN, with solid C favoured; a dose converts or removes nearly all of the main solid within reach, so the amounts may depend on that assumed depth", "475 °C": "no growth of TaN; a dose converts or removes nearly all of the main solid within reach, so the amounts may depend on that assumed depth", "500 to 650 °C": "self-limited growth; a dose converts or removes nearly all of the main solid within reach, so the amounts may depend on that assumed depth"}, "°C": [100, 150, 200, 250, 300, 350, 400], "Ta in a cycle": [0, 0, 0, 0, 0, 0, 0], "N in a cycle": [0, 0, 0, 0, 0, 0, 0], "Ta from the precursor alone, with no sink for its carbon": [0, 0, 0, 0, 0, 0, 0], "Ta from the precursor alone, if its residues can form solids, and its carbon graphite, with no barrier": [0, 0, 0, 0, 0.0087, 0, 0], "still_changing_in_the_last_cycle": "75 °C", "C left in broken ligands by its first dose": [0.2, 1.2, 2.3, 2.4, 3.3, 13, 18], "at_400_°C_where_the_cycles_give_no_growth": {"left_on_each_nm2": {"Ta(cyclo[CCHCHCHCH])*": 4.1, "N*": 3.6, "H*": 0.067}, "most_limiting_step": "Ta(cyclo[CCHCHCHCH])* → Ta* + cyclo[CCHCHCHCH]*, in the dose and purge of H2. Its barrier on the bare face is 2.51 eV. Made ten times faster both ways, it raises the growth a few cycles later from 0.0016 to 0.018, the most of 36 tried that pile up no residue. Over the last 20 of 200 more cycles the mean growth is 0.018 with that haste, and 0.0016 without. It makes a bare adatom, which real growth may not need."}}, "r²SCAN+rVV10": {"outcomes": {"50 to 125 °C": "no growth of TaN, with solid C favoured", "150 to 200 °C": "no growth of TaN", "225 °C": "no growth of TaN, with solid Ta2O5 favoured; a dose converts or removes nearly all of the main solid within reach, so the amounts may depend on that assumed depth", "250 to 375 °C": "no growth of TaN", "400 to 500 °C": "no growth of TaN; a dose converts or removes nearly all of the main solid within reach, so the amounts may depend on that assumed depth", "525 to 650 °C": "self-limited growth; a dose converts or removes nearly all of the main solid within reach, so the amounts may depend on that assumed depth"}, "°C": [100, 150, 200, 250, 300, 350, 400], "Ta in a cycle": [0, 0, 0, 0, 0, 0, 0], "N in a cycle": [0.033, 0, 0, 0, 0, 0, 0], "Ta from the precursor alone, with no sink for its carbon": [0, 0, 0, 0, 0, 0, 0], "Ta from the precursor alone, if its residues can form solids, and its carbon graphite, with no barrier": [0, 0, 0, 0, 0, 0, 0], "C left in broken ligands by its first dose": [0.32, 1.4, 2.6, 2.8, 2.3, 6.4, 16], "at_400_°C_where_the_cycles_give_no_growth": {"left_on_each_nm2": {"Ta(cyclo[CCHCHCHCH])*": 4.1, "N*": 3.6, "H*": 0.79}, "most_limiting_step": "Ta(cyclo[CCHCHCHCH])* → Ta* + cyclo[CCHCHCHCH]*, in the dose and purge of H2. Its barrier on the bare face is 2.64 eV. Made ten times faster both ways, it raises the growth a few cycles later from 0.00016 to 0.0015, the most of 37 tried that pile up no residue. Over the last 20 of 200 more cycles the mean growth is 0.0015 with that haste, and 0.00016 without. It makes a bare adatom, which real growth may not need."}}, "optB88-vdW": {"outcomes": {"50 to 100 °C": "no growth of TaN, with solid C favoured", "125 to 150 °C": "no growth of TaN", "175 °C": "no growth of TaN, with solid Ta2O5 favoured", "200 to 325 °C": "no growth of TaN", "350 to 425 °C": "no growth of TaN; a dose converts or removes nearly all of the main solid within reach, so the amounts may depend on that assumed depth", "450 °C": "self-limited growth, with solid C favoured; a dose converts or removes nearly all of the main solid within reach, so the amounts may depend on that assumed depth", "475 to 650 °C": "self-limited growth; a dose converts or removes nearly all of the main solid within reach, so the amounts may depend on that assumed depth"}, "°C": [100, 150, 200, 250, 300, 350, 400], "Ta in a cycle": [0, 0, 0, 0, 0, 0, 0.01], "N in a cycle": [0, 0, 0, 0, 0, 0, 0.013], "Ta from the precursor alone, with no sink for its carbon": [0, 0, 0, 0, 0, 0, 0], "Ta from the precursor alone, if its residues can form solids, and its carbon graphite, with no barrier": [0, 0, 0, 0, 0, 0, 0], "where_the_layer_swings_from_cycle_to_cycle_so_that_the_last_ones'_mean_is_given": "500 °C", "C left in broken ligands by its first dose": [0.45, 1.4, 2.0, 2.2, 6.6, 18, 20], "at_400_°C_where_the_cycles_give_no_growth": {"left_on_each_nm2": {"Ta(cyclo[CCHCHCHCH])*": 3.9, "N*": 3.6, "TaCpN*": 0.11}, "most_limiting_step": "Ta(cyclo[CCHCHCHCH])* → Ta* + cyclo[CCHCHCHCH]*, in the dose and purge of H2. Its barrier on the bare face is 2.40 eV. Made ten times faster both ways, it raises the growth a few cycles later from 0.01 to 0.082, the most of 36 tried that pile up no residue. Over the last 20 of 200 more cycles the mean growth is 0.08 with that haste, and 0.01 without. It makes a bare adatom, which real growth may not need."}}, "RPBE": {"outcomes": {"50 °C": "no growth of TaN, with solid TaC favoured", "75 to 100 °C": "no growth of TaN, with solid C favoured", "125 to 475 °C": "no growth of TaN", "500 to 525 °C": "no growth of TaN; a dose converts or removes nearly all of the main solid within reach, so the amounts may depend on that assumed depth", "550 to 650 °C": "self-limited growth; a dose converts or removes nearly all of the main solid within reach, so the amounts may depend on that assumed depth"}, "°C": [100, 150, 200, 250, 300, 350, 400], "Ta in a cycle": [0, 0, 0, 0, 0, 0, 0], "N in a cycle": [0, 0.019, 0, 0, 0, 0, 0], "Ta from the precursor alone, with no sink for its carbon": [0, 0, 0, 0, 0, 0, 0], "Ta from the precursor alone, if its residues can form solids, and its carbon graphite, with no barrier": [0, 0, 0, 0, 0, 0, 0], "C left in broken ligands by its first dose": [0.47, 1.4, 4.5, 7.9, 9.7, 9.6], "at_400_°C_where_the_cycles_give_no_growth": {"left_on_each_nm2": {"N*": 3.6, "TaCpN*": 2.6, "O*": 0.28, "Ta(cyclo[CCHCHCHCH])*": 0.13}, "most_limiting_step": "The face is still slowly filling with C, of which the doses remove less than they bring."}}, "rev-vdW-DF2, if every adsorbate crowds every other": {"50 to 175 °C": "no growth of TaN, with solid C favoured", "200 °C": "no growth of TaN, with solid Ta2O5 favoured", "225 to 425 °C": "no growth of TaN", "450 to 475 °C": "no growth of TaN, with solid TaC favoured", "500 to 600 °C": "self-limited growth, off the film's composition, with solid TaC favoured", "625 to 650 °C": "self-limited growth"}}, "one_simulated_cycle": {"about": "Cycle 12 of rev-vdW-DF2's simulation at 500 °C, on each nm². Only the largest amounts are given.", "doses": [{"dose": "TaCp(CO)4", "gases_given_off_less_taken_up": {"CO(g)": 1.6, "H2(g)": 0.39, "TaCp(CO)4(g)": -0.39, "N2(g)": 0.027}, "left_after_its_purge": {"Ta(cyclo[CCHCHCHCH])*": 3.8, "N*": 3.2, "CHCC*": 0.28, "C2*": 0.19}, "change_in_solids": {"TaN(s)": 0.13}}, {"dose": "NH3", "gases_given_off_less_taken_up": {"H2(g)": 420000, "NH3(g)": -280000, "N2(g)": 140000, "CH3CCH(g)": 0.29, "C2H2(g)": 0.19, "CpH(g)": 0.056}, "left_after_its_purge": {"Ta(cyclo[CCHCHCHCH])*": 3.6, "N*": 3.5, "CHCC*": 0.055, "C2*": 0.055}, "change_in_solids": {"TaN(s)": 0.059}}, {"dose": "H2", "gases_given_off_less_taken_up": {"C2H2(g)": 0.14, "CH3CCH(g)": 0.046, "N2(g)": 0.026}, "left_after_its_purge": {"Ta(cyclo[CCHCHCHCH])*": 3.5, "N*": 3.4, "CHCC*": 0.15, "C2*": 0.057}, "change_in_solids": {"TaN(s)": 0.18}}]}, "simulated_window_up_to_400_°C": {"rev-vdW-DF2": "none", "r²SCAN+rVV10": "none", "optB88-vdW": "none", "RPBE": "none", "agreement": "No functional has one.", "rev-vdW-DF2, if every adsorbate crowds every other": "none", "solids_within_a_cycle": "At 500 °C rev-vdW-DF2 favours solid C after TaCp(CO)4, by 0.69 eV an atom; and C after NH3, by 0.67 eV an atom; and TaC after H2, by 0.25 eV an atom. The model keeps such atoms on top, for another dose to remove, so a real film may be less pure, or that solid."}}